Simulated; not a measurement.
{"series": "Responses to fields and strains: Fluorite oxides with 1 Pb on cation sites and 1 anion vacancy, in a cell of 32 formula units, stress-free", "what_changes": "the host", "about": "These values are gathered from the members' own records, and the series may have further members that aren't given here. A pair of members is compared in the methods that have both. The methods disagree on it if two put it in opposite orders, each by more than any stated margin, and it's otherwise too close to tell if one is within that margin. Signs are counted likewise. A percentage is null where the mean size is within the margin. Agreement between methods doesn't show that they're right.", "quantities": [{"quantity": "the polar phase's mean static permittivity", "methods_and_checks": ["DFT, for one domain at 0 K, from structures that the learned potential PET-MAD proposed. Each functional has its own relaxations. Against measurements, the static permittivity of stress-free cells in r²SCAN+rVV10 had errors of −31 to +145% (8 values) in HfO2 and its alloys and −11 to +27% (6 values) in ZrO2 and its alloys."], "members": [{"member": "Hf0.5Zr0.5O2", "r²SCAN+rVV10": 23.5, "r²SCAN": 24.2, "PBEsol": 24.8, "LDA": 23.4, "HSE06": 23.3}, {"member": "HfO2", "r²SCAN+rVV10": 21.5, "r²SCAN": 22.2, "PBEsol": 22.8, "LDA": 21.6, "HSE06": 21.4}, {"member": "ZrO2", "r²SCAN+rVV10": 25.5, "r²SCAN": 26.3, "PBEsol": 26.9, "LDA": 25.1, "HSE06": 25.4}], "agreement": {"margin": 0.3, "all methods": {"on_each_member's_sign": {"agree": 3, "disagree": 0}, "on_each_pair's_order": {"agree": 3, "disagree": 0}}, "r²SCAN against r²SCAN+rVV10": {"on_each_member's_sign": {"agree": 3, "disagree": 0}, "on_each_pair's_order": {"agree": 3, "disagree": 0}, "mean_difference": 0.733, "mean_absolute_difference_as_percent_of_the_mean_size": 3.1, "mean_absolute_difference_in_changes_between_members_as_percent_of_their_mean_size": 2.5}, "PBEsol against r²SCAN+rVV10": {"on_each_member's_sign": {"agree": 3, "disagree": 0}, "on_each_pair's_order": {"agree": 3, "disagree": 0}, "mean_difference": 1.33, "mean_absolute_difference_as_percent_of_the_mean_size": 5.7, "mean_absolute_difference_in_changes_between_members_as_percent_of_their_mean_size": 2.5}, "LDA against r²SCAN+rVV10": {"on_each_member's_sign": {"agree": 3, "disagree": 0}, "on_each_pair's_order": {"agree": 3, "disagree": 0}, "mean_difference": -0.133, "mean_absolute_difference_as_percent_of_the_mean_size": 0.9, "mean_absolute_difference_in_changes_between_members_as_percent_of_their_mean_size": 12.5}, "HSE06 against r²SCAN+rVV10": {"on_each_member's_sign": {"agree": 3, "disagree": 0}, "on_each_pair's_order": {"agree": 3, "disagree": 0}, "mean_difference": -0.133, "mean_absolute_difference_as_percent_of_the_mean_size": 0.6, "mean_absolute_difference_in_changes_between_members_as_percent_of_their_mean_size": 2.5}}}, {"quantity": "the polar phase's e33, in C/m²", "methods_and_checks": ["DFT, for one domain at 0 K, from structures that the learned potential PET-MAD proposed. Each functional has its own relaxations. Signs are for an axis along the polarisation, as counted from the fluorite structure. This quantity wasn't checked against measurements in HfO2 or ZrO2."], "members": [{"member": "Hf0.5Zr0.5O2", "r²SCAN+rVV10": -1.44, "r²SCAN": -1.28, "PBEsol": -1.37, "LDA": -1.57, "HSE06": -1.24}, {"member": "HfO2", "r²SCAN+rVV10": -1.33, "r²SCAN": -1.21, "PBEsol": -1.28, "LDA": -1.43, "HSE06": -1.22}, {"member": "ZrO2", "r²SCAN+rVV10": -1.55, "r²SCAN": -1.35, "PBEsol": -1.46, "LDA": -1.72, "HSE06": -1.27}], "agreement": {"margin": 0.015, "all methods": {"on_each_member's_sign": {"agree": 3, "disagree": 0}, "on_each_pair's_order": {"agree": 3, "disagree": 0}}, "r²SCAN against r²SCAN+rVV10": {"on_each_member's_sign": {"agree": 3, "disagree": 0}, "on_each_pair's_order": {"agree": 3, "disagree": 0}, "mean_difference": 0.16, "mean_absolute_difference_as_percent_of_the_mean_size": 11.1, "mean_absolute_difference_in_changes_between_members_as_percent_of_their_mean_size": 36.4}, "PBEsol against r²SCAN+rVV10": {"on_each_member's_sign": {"agree": 3, "disagree": 0}, "on_each_pair's_order": {"agree": 3, "disagree": 0}, "mean_difference": 0.07, "mean_absolute_difference_as_percent_of_the_mean_size": 4.9, "mean_absolute_difference_in_changes_between_members_as_percent_of_their_mean_size": 18.2}, "LDA against r²SCAN+rVV10": {"on_each_member's_sign": {"agree": 3, "disagree": 0}, "on_each_pair's_order": {"agree": 3, "disagree": 0}, "mean_difference": -0.133, "mean_absolute_difference_as_percent_of_the_mean_size": 9.3, "mean_absolute_difference_in_changes_between_members_as_percent_of_their_mean_size": 31.8}, "HSE06 against r²SCAN+rVV10": {"on_each_member's_sign": {"agree": 3, "disagree": 0}, "on_each_pair's_order": {"agree": 3, "disagree": 0}, "mean_difference": 0.197, "mean_absolute_difference_as_percent_of_the_mean_size": 13.7, "mean_absolute_difference_in_changes_between_members_as_percent_of_their_mean_size": 77.3}}}, {"quantity": "the polar phase's d33 with its plane clamped, in pm/V", "methods_and_checks": ["DFT, for one domain at 0 K, from structures that the learned potential PET-MAD proposed. Each functional has its own relaxations. Signs are for an axis along the polarisation, as counted from the fluorite structure. This quantity wasn't checked against measurements in HfO2 or ZrO2."], "members": [{"member": "Hf0.5Zr0.5O2", "r²SCAN+rVV10": -3.92, "r²SCAN": -3.44, "PBEsol": -3.86, "LDA": -4.31, "HSE06": -3.24}, {"member": "HfO2", "r²SCAN+rVV10": -3.46, "r²SCAN": -3.11, "PBEsol": -3.47, "LDA": -3.74, "HSE06": -3.11}, {"member": "ZrO2", "r²SCAN+rVV10": -4.37, "r²SCAN": -3.75, "PBEsol": -4.25, "LDA": -4.89, "HSE06": -3.38}], "agreement": {"margin": 0.05, "all methods": {"on_each_member's_sign": {"agree": 3, "disagree": 0}, "on_each_pair's_order": {"agree": 3, "disagree": 0}}, "r²SCAN against r²SCAN+rVV10": {"on_each_member's_sign": {"agree": 3, "disagree": 0}, "on_each_pair's_order": {"agree": 3, "disagree": 0}, "mean_difference": 0.483, "mean_absolute_difference_as_percent_of_the_mean_size": 12.3, "mean_absolute_difference_in_changes_between_members_as_percent_of_their_mean_size": 29.7}, "PBEsol against r²SCAN+rVV10": {"on_each_member's_sign": {"agree": 3, "disagree": 0}, "on_each_pair's_order": {"agree": 3, "disagree": 0}, "mean_difference": 0.0567, "mean_absolute_difference_as_percent_of_the_mean_size": 1.6, "mean_absolute_difference_in_changes_between_members_as_percent_of_their_mean_size": 14.3}, "LDA against r²SCAN+rVV10": {"on_each_member's_sign": {"agree": 3, "disagree": 0}, "on_each_pair's_order": {"agree": 3, "disagree": 0}, "mean_difference": -0.397, "mean_absolute_difference_as_percent_of_the_mean_size": 10.1, "mean_absolute_difference_in_changes_between_members_as_percent_of_their_mean_size": 26.4}, "HSE06 against r²SCAN+rVV10": {"on_each_member's_sign": {"agree": 3, "disagree": 0}, "on_each_pair's_order": {"agree": 3, "disagree": 0}, "mean_difference": 0.673, "mean_absolute_difference_as_percent_of_the_mean_size": 17.2, "mean_absolute_difference_in_changes_between_members_as_percent_of_their_mean_size": 70.3}}}, {"quantity": "the tetragonal phase's mean static permittivity", "methods_and_checks": ["DFT, for one domain at 0 K, from structures that the learned potential PET-MAD proposed. Each functional has its own relaxations. Against measurements, the static permittivity of stress-free cells in r²SCAN+rVV10 had errors of −31 to +145% (8 values) in HfO2 and its alloys and −11 to +27% (6 values) in ZrO2 and its alloys."], "members": [{"member": "Hf0.5Zr0.5O2", "note": "In r²SCAN, PBEsol and HSE06 the tetragonal cell has distorted with the cell's own period, and only 41 to 59% of the Hf and Zr that could have eight bonds keep them. That can halve its permittivity. The other methods are in a less distorted form. In r²SCAN+rVV10 the tetragonal cell would deform if it were wholly free, so its permittivity is only that of a held cell. The other methods weren't tested for that. The tetragonal phase's ions don't respond linearly to fields of ±1 MV/cm in r²SCAN+rVV10, so its linear values may hold only for much smaller ones.", "PBEsol": 40.1, "LDA": 51.0, "HSE06": 35.9}, {"member": "HfO2", "note": "In every method the tetragonal cell has distorted with the cell's own period, and only 33 to 37% of the Hf and Zr that could have eight bonds keep them. That can halve its permittivity.", "r²SCAN+rVV10": 28.0, "r²SCAN": 30.1, "PBEsol": 29.8, "HSE06": 28.8}, {"member": "ZrO2", "note": "In HSE06 the tetragonal cell has distorted with the cell's own period, and only 59% of the Hf and Zr that could have eight bonds keep them. That can halve its permittivity. The other methods are in a less distorted form.", "r²SCAN+rVV10": 52.6, "r²SCAN": 85.2, "PBEsol": 59.8, "LDA": 41.7, "HSE06": 43.6}]}, {"quantity": "the monoclinic phase's mean static permittivity", "methods_and_checks": ["DFT, for one domain at 0 K, from structures that the learned potential PET-MAD proposed. Each functional has its own relaxations. Against measurements, the static permittivity of stress-free cells in r²SCAN+rVV10 had errors of −31 to +145% (8 values) in HfO2 and its alloys and −11 to +27% (6 values) in ZrO2 and its alloys."], "members": [{"member": "Hf0.5Zr0.5O2", "r²SCAN+rVV10": 19.2, "r²SCAN": 19.5, "PBEsol": 20.1, "LDA": 19.1, "HSE06": 18.7}, {"member": "HfO2", "r²SCAN+rVV10": 17.9, "r²SCAN": 18.3, "PBEsol": 18.9, "LDA": 18.1, "HSE06": 17.5}, {"member": "ZrO2", "r²SCAN+rVV10": 20.4, "r²SCAN": 20.7, "PBEsol": 21.3, "LDA": 20.1, "HSE06": 19.9}], "agreement": {"margin": 0.2, "all methods": {"on_each_member's_sign": {"agree": 3, "disagree": 0}, "on_each_pair's_order": {"agree": 3, "disagree": 0}}, "r²SCAN against r²SCAN+rVV10": {"on_each_member's_sign": {"agree": 3, "disagree": 0}, "on_each_pair's_order": {"agree": 3, "disagree": 0}, "mean_difference": 0.333, "mean_absolute_difference_as_percent_of_the_mean_size": 1.7, "mean_absolute_difference_in_changes_between_members_as_percent_of_their_mean_size": 4.0}, "PBEsol against r²SCAN+rVV10": {"on_each_member's_sign": {"agree": 3, "disagree": 0}, "on_each_pair's_order": {"agree": 3, "disagree": 0}, "mean_difference": 0.933, "mean_absolute_difference_as_percent_of_the_mean_size": 4.9, "mean_absolute_difference_in_changes_between_members_as_percent_of_their_mean_size": 4.0}, "LDA against r²SCAN+rVV10": {"on_each_member's_sign": {"agree": 3, "disagree": 0}, "on_each_pair's_order": {"agree": 3, "disagree": 0}, "mean_difference": -0.0667, "mean_absolute_difference_as_percent_of_the_mean_size": 1.0, "mean_absolute_difference_in_changes_between_members_as_percent_of_their_mean_size": 20.0}, "HSE06 against r²SCAN+rVV10": {"on_each_member's_sign": {"agree": 3, "disagree": 0}, "on_each_pair's_order": {"agree": 3, "disagree": 0}, "mean_difference": -0.467, "mean_absolute_difference_as_percent_of_the_mean_size": 2.4, "mean_absolute_difference_in_changes_between_members_as_percent_of_their_mean_size": 4.0}}}]}